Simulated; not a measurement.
{"formula": "RbZn2(HPO4)(PO4)", "space_group": "P-1", "property": "electric field gradients and quadrupole couplings", "method": {"name": "r²SCAN", "program": "dft", "known_error": "In our tests on 74 crystals, 83 quadrupole couplings of various elements lay typically 10% from the measured ones, and within 25% four times in five, though small ones can be far off."}, "notes": ["The gradients are for atoms at rest. Vzz is the tensor's principal value of largest size. A coupling is the size of eQVzz/h, for the isotope's tabulated quadrupole moment Q (Stone, IAEA, INDC(NDS)-0833, 2021). A site's number counts its element's sites in the structure's order.", "Our tests had no ²H. Where water or a CH₃, NH₃ or NH₄ group turns, a measured coupling is an average, and can be far smaller.", "The remaining notes are on the crystal's structure and ground state.", "The gap in r²SCAN is typically 20 to 30% too narrow, by our tests."], "caution": "Some of these results are doubtful; see the notes after them.", "structure": {"cell": {"a": 5.237, "b": 8.87, "c": 9.76, "alpha": 75.36, "beta": 77.3, "gamma": 73.74}, "sites": [["Rb", "2i", 0.2079, 0.2064, 0.3213], ["Zn", "2i", 0.1144, 0.1166, 0.7734], ["Zn", "2i", 0.3094, 0.3887, 0.8883], ["H", "2i", 0.44, 0.5797, 0.5963], ["P", "2i", 0.17, 0.7443, 0.9506], ["P", "2i", 0.3876, 0.7471, 0.3862], ["O", "2i", 0.0282, 0.2686, 0.9021], ["O", "2i", 0.0706, 0.9046, 0.8528], ["O", "2i", 0.0849, 0.7971, 0.3863], ["O", "2i", 0.1475, 0.6116, 0.8823], ["O", "2i", 0.4285, 0.6951, 0.5493], ["O", "2i", 0.4557, 0.7265, 0.9757], ["O", "2i", 0.4732, 0.3983, 0.6844], ["O", "2i", 0.4834, 0.1119, 0.6801]], "relaxed_in": "r²SCAN", "starting_structure": "a measured one from the Crystallography Open Database"}, "values": {"sites": {"Rb": {"Vzz_1e21_V_per_m2": -3.78, "asymmetry": 0.98, "isotope": "87Rb", "quadrupole_coupling_size_MHz": 12.2, "highest_NQR_line_MHz": 7.01}, "Zn1": {"Vzz_1e21_V_per_m2": -1.63, "asymmetry": 0.81, "Vzz_axis": "towards a neighbouring O", "isotope": "67Zn", "quadrupole_coupling_size_MHz": 4.82, "highest_NQR_line_MHz": 1.32}, "Zn2": {"Vzz_1e21_V_per_m2": 3.53, "asymmetry": 0.83, "Vzz_axis": "at 87° to its shortest bond (to O)", "isotope": "67Zn", "quadrupole_coupling_size_MHz": 10.4, "highest_NQR_line_MHz": 2.83}, "H": {"Vzz_1e21_V_per_m2": 2.67, "asymmetry": 0.12, "isotope": "2H", "quadrupole_coupling_size_MHz": 0.184, "highest_NQR_line_MHz": 0.144}, "P1": {"Vzz_1e21_V_per_m2": 1.85, "asymmetry": 0.29}, "P2": {"Vzz_1e21_V_per_m2": 2.96, "asymmetry": 0.49}, "O1": {"Vzz_1e21_V_per_m2": -8.6, "asymmetry": 0.99, "isotope": "17O", "quadrupole_coupling_size_MHz": 5.33, "highest_NQR_line_MHz": 1.41}, "O2": {"Vzz_1e21_V_per_m2": 10.6, "asymmetry": 0.12, "isotope": "17O", "quadrupole_coupling_size_MHz": 6.56, "highest_NQR_line_MHz": 1.96}, "O3": {"Vzz_1e21_V_per_m2": 9.01, "asymmetry": 0.39, "isotope": "17O", "quadrupole_coupling_size_MHz": 5.58, "highest_NQR_line_MHz": 1.63}, "O4": {"Vzz_1e21_V_per_m2": 9.94, "asymmetry": 0.26, "isotope": "17O", "quadrupole_coupling_size_MHz": 6.16, "highest_NQR_line_MHz": 1.82}, "O5": {"Vzz_1e21_V_per_m2": 12.0, "asymmetry": 0.79, "isotope": "17O", "quadrupole_coupling_size_MHz": 7.4, "highest_NQR_line_MHz": 2.03}, "O6": {"Vzz_1e21_V_per_m2": 10.2, "asymmetry": 0.22, "isotope": "17O", "quadrupole_coupling_size_MHz": 6.34, "highest_NQR_line_MHz": 1.88}, "O7": {"Vzz_1e21_V_per_m2": 8.78, "asymmetry": 0.73, "isotope": "17O", "quadrupole_coupling_size_MHz": 5.43, "highest_NQR_line_MHz": 1.5}, "O8": {"Vzz_1e21_V_per_m2": 9.19, "asymmetry": 0.27, "isotope": "17O", "quadrupole_coupling_size_MHz": 5.69, "highest_NQR_line_MHz": 1.68}}}, "ground_state": {"method": "r²SCAN", "program": "dft", "energy_above_hull_meV_per_atom": 0, "magnetic_order": "none"}, "notes_on_the_results": {"notes": ["Where the asymmetry is near 1, Vzz's sign and axis say little."]}, "run_times": {"this_property": ["r²SCAN single point with electric field gradients (28 atoms, 112 k-points): 21 s on 16 vCPUs (AMD EPYC)."]}}